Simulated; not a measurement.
{"material": "Pd on AlAs(110)", "family": "semiconductors under one contact", "design": {"semiconductor": "AlAs", "face": "(110)", "contact": "Pd"}, "name": "Pd on AlAs(110)", "semiconductor": "AlAs", "semiconductor_face": "(110)", "contact": "Pd", "contact_structure": "fcc", "contact_space_group": "Fm-3m", "spin": "none, so any magnetic order is left out", "terminating_element": null, "segregated_element": null, "method": "Periodic cells of alternating semiconductor and contact, each with two interfaces and its own orientation of the contact, which takes the strain. The learned potential PET-MAD chose each cell's endings and arrangement. Our DFT code then relaxed all but the semiconductor's middle in r²SCAN (PAW, 480 eV). A barrier joins r²SCAN's Fermi level to the bulk's HSE06 band edges through the electrostatic potential in that middle, with spin–orbit coupling in the valence edge. It and the interface energy are means of the cell's two interfaces. The interface energy is against the bulk semiconductor and the strained contact, whose strain energy is the learned potential's, at the chemical potentials given, which are in the middle of any range that is left free, and against the pure element for any added atoms. That with no reservoir has each cell at the potentials that favour it least, of those that the two crystals allow. A relaxation has settled once its forces are under 0.12 eV/Å and the next step promises under 0.03 eV, or once they are under 0.35 eV/Å and two steps have gained under 0.03 eV.", "check_against_measurements": {"summary": "The calculated electron barriers were compared with 84 published values, for cleanly laid metals and a few silicides on 16 semiconductors, and their difference between two semiconductors under one contact was 0.42 eV off (root mean square), or 0.38 eV without two partly finished cases. Diamond, SiC, GaN and ZnO were then set aside, as their barriers had been 0.6 to 1.2 eV off in separate checks of changing the contact, and on the other eleven it was 0.30 eV off, against 0.58 eV for predicting none, with barriers that were 0.16 eV too low on average, and nearly 0.4 eV on ZnS, ZnTe and CdTe. The difference between two contacts on one III–V crystal was worse than predicting none, and so was that between two nitrides or other such compounds on Si or Ge. On Ge, counting a later comparison, six of the seven contacts that were calculated under 0.35 eV measure 0.49 to 0.60. The ordered alloys, InAs, GaSb, AlSb, AlP, BP, BAs, BeTe, CdSe, the polar faces of CdS, compound contacts on any of these but Si and Ge, hole barriers, interface energies and the effect of changing the face are unchecked.", "properties": {"electron barrier": {"bar": "missed, with an error in a change of 0.42 eV, against a bar of 0.40 and 1.50 for predicting no change, once two partly finished cases are counted", "least_change_taken_as_resolved": "0.45 eV"}}, "failed": {"a barrier's change between two contacts on one III–V crystal": "an error in a change of 0.22 eV, against a bar of 0.40 and 0.17 for predicting no change", "a barrier's change between two nitrides or other such compounds on Si or Ge": "an error in a change of 0.36 eV, against a bar of 0.40 and 0.26 for predicting no change"}}, "notes": ["arsenic's chemical potential is against its layers as r²SCAN relaxed them, which lie much further apart than in grey arsenic", "every interface is clean and at 0 K; the search lets the outer 3 to 4 Å of each crystal mix, which for a reactive metal can take up most or all of the contact, as that may be only 11 Å thick", "the search is short and can miss the lowest arrangement, and the barriers have no image lowering or band bending", "the k-mesh is shifted to leave out the zone's centre, so states at a band's very edge aren't sampled; a negative barrier means that the Fermi level lies in the band, and its size is rough", "VASP supplied the band edges' small steps from the k-mesh to the true extrema, and the spin–orbit shift"], "caution": "Some of these results are doubtful; see the notes after them.", "electron_barrier_eV": 1.04, "hole_barrier_eV": 0.96, "hse06_band_gap_eV": 1.99, "interface_energy_J_per_m2": -1.8, "interface_energy_with_no_reservoir_J_per_m2": -1.55, "values_are": "means over the cells", "cells_without_a_result": 0, "barrier_standard_error_eV": 0.07, "barrier_standard_error_is": "from the 0.14 eV by which such a contact's cells usually scatter", "chemical_potentials_against_the_elements_eV": {"Al": -0.63, "As": -0.63, "Pd": 0.0}, "cells": [{"contact_face": "(111)", "contact_strains_percent": [0.1, -6.1], "area_angstrom2": 68.4, "formula": "Al42As38Pd63", "electron_barrier_eV": 0.99, "hole_barrier_eV": 1.0, "interface_energy_J_per_m2": -2.03, "rough_electron_barriers_at_the_semiconductors_upper_and_lower_faces_from_the_field_in_its_middle_eV": [0.86, 1.12], "depth_of_the_deepest_atom_whose_bonding_differs_from_the_bulks_angstrom": 4.0, "k_mesh": [4, 4, 1], "largest_force_eV_per_angstrom": 0.077, "relaxation_settled": true, "thickest_mixed_layer_angstrom": 7.0, "contact_atoms": 63, "contact_atoms_over_3.6_angstrom_from_the_semiconductors": 6, "structure_from_the_learned_potential": {"lattice_angstrom": [[4.014, 5.676, 0.0], [-8.028, 5.676, 0.0], [3.804, -2.934, 38.029]], "species": ["Al", "Al", "As", "Pd", "Pd", "Pd", "Pd", "Pd", "Pd", "Pd", "Pd", "Pd", "Al", "Al", "Pd", "Al", "As", "Pd", "Pd", "Pd", "Al", "Pd", "Pd", "Pd", "Pd", "As", "Pd", "Al", "Pd", "Al", "As", "As", "Pd", "As", "Pd", "Al", "Al", "As", "Al", "As", "As", "Al", "As", "Al", "As", "Al", "As", "Al", "As", "Al", "As", "Al", "As", "Al", "As", "Al", "As", "Al", "As", "Al", "As", "Al", "As", "Al", "As", "Al", "As", "Al", "As", "Al", "As", "Al", "As", "Al", "As", "Al", "As", "Al", "As", "Al", "As", "Al", "As", "As", "As", "As", "Al", "Al", "Al", "As", "As", "Al", "Pd", "Pd", "Pd", "As", "Pd", "Pd", "As", "Pd", "Pd", "Pd", "Pd", "Pd", "Al", "Al", "Al", "Al", "Al", "Pd", "Pd", "Pd", "Pd", "Pd", "Pd", "Pd", "Pd", "Pd", "Pd", "Al", "As", "Pd", "Pd", "Pd", "Pd", "Pd", "Pd", "Pd", "Pd", "Pd", "Pd", "Pd", "Pd", "Pd", "Pd", "Pd", "Pd", "Pd", "Pd", "Pd", "Pd", "Pd", "Pd"], "cartesian_positions_angstrom": [[-0.781, 1.405, -16.47], [-3.656, 5.41, -16.365], [-2.127, 9.025, -16.144], [-1.155, 3.946, -16.025], [-4.389, 10.16, -16.084], [-6.134, 5.907, -16.057], [1.093, 5.716, -15.957], [-1.545, 6.639, -15.836], [1.329, 2.88, -15.804], [-3.579, 2.934, -15.457], [-4.126, 7.622, -14.893], [-1.172, 1.559, -14.11], [2.349, 4.612, -14.093], [-2.189, 4.864, -14.025], [-4.69, 5.094, -13.867], [0.173, 6.594, -13.834], [-6.526, 7.057, -13.806], [0.072, 3.956, -13.367], [-1.75, 8.178, -13.496], [-3.427, 10.509, -12.989], [-3.69, 6.896, -12.524], [-3.071, 3.04, -12.498], [-5.466, 8.792, -11.984], [1.719, 5.845, -11.921], [-1.31, 5.818, -11.808], [-5.113, 4.098, -11.619], [0.181, 1.602, -11.525], [0.321, 4.015, -10.8], [-2.958, 8.462, -10.783], [-4.328, 10.67, -10.538], [-1.993, 2.176, -10.456], [-5.856, 7.177, -10.088], [-3.827, 5.746, -10.197], [-1.697, 6.754, -9.548], [0.629, 6.065, -9.402], [-5.97, 8.488, -7.993], [-2.14, 2.859, -8.018], [-4.047, 10.026, -8.115], [-2.002, 8.655, -7.967], [-4.025, 4.384, -8.079], [-0.002, 4.118, -7.977], [-4.014, 5.676, -6.021], [-2.007, 7.095, -6.021], [-8.028, 5.676, -6.021], [-6.021, 7.095, -6.021], [0.0, 5.676, -6.021], [-2.007, 1.419, -6.021], [-2.007, 8.514, -4.014], [-4.014, 4.257, -4.014], [-6.021, 8.514, -4.014], [-4.014, 9.934, -4.014], [-2.007, 2.838, -4.014], [0.0, 4.257, -4.014], [-4.014, 5.676, -2.007], [-2.007, 7.095, -2.007], [0.0, 0.0, -2.007], [-6.021, 7.095, -2.007], [0.0, 5.676, -2.007], [-2.007, 1.419, -2.007], [-2.007, 8.514, 0.0], [-4.014, 4.257, 0.0], [-6.021, 8.514, 0.0], [-4.014, 9.934, 0.0], [-2.007, 2.838, 0.0], [0.0, 4.257, 0.0], [-4.014, 5.676, 2.007], [-2.007, 7.095, 2.007], [-8.028, 5.676, 2.007], [-6.021, 7.095, 2.007], [0.0, 5.676, 2.007], [-2.007, 1.419, 2.007], [-2.007, 8.514, 4.014], [-4.014, 4.257, 4.014], [2.007, 2.838, 4.014], [-4.014, 9.934, 4.014], [-2.007, 2.838, 4.014], [0.0, 4.257, 4.014], [-4.014, 5.676, 6.021], [-2.007, 7.095, 6.021], [-8.028, 5.676, 6.021], [-6.021, 7.095, 6.021], [0.0, 5.676, 6.021], [-2.007, 1.419, 6.021], [-4.013, 4.272, 7.95], [-0.01, 4.153, 8.056], [-4.029, 9.996, 8.082], [-2.072, 2.784, 8.01], [-5.991, 8.512, 8.025], [-2.03, 8.503, 8.106], [0.634, 6.748, 9.734], [-3.584, 5.753, 9.981], [3.202, 5.416, 10.22], [-1.78, 7.327, 10.234], [-4.681, 8.009, 10.245], [-1.219, 2.395, 10.273], [-6.955, 7.235, 10.418], [0.934, 4.375, 10.468], [-3.691, 3.318, 10.961], [-2.067, 9.637, 11.078], [1.682, 6.398, 12.241], [-2.545, 5.612, 12.305], [-3.484, 11.12, 12.378], [0.357, 2.517, 12.577], [-3.326, 8.348, 12.746], [-5.324, 6.891, 12.766], [-2.189, 3.144, 12.845], [-0.882, 7.533, 12.877], [-0.192, 4.914, 12.896], [2.445, 4.049, 12.907], [-4.872, 4.486, 13.261], [3.407, 6.416, 14.754], [0.779, 7.6, 14.769], [-4.007, 6.639, 14.906], [-1.393, 5.918, 14.872], [-0.919, 3.333, 14.927], [-6.395, 7.884, 14.937], [1.232, 4.934, 14.943], [-4.281, 9.476, 15.047], [-1.821, 8.517, 15.128], [-6.335, 5.397, 15.286], [-3.385, 4.313, 15.452], [-4.921, 8.066, 17.341], [2.733, 4.993, 17.39], [0.199, 6.022, 17.295], [-2.39, 7.032, 17.34], [-7.174, 6.562, 17.361], [-1.623, 1.87, 17.222], [-0.176, 8.573, 17.309], [-2.779, 9.632, 17.414], [0.599, 3.455, 17.314], [-1.924, 4.472, 17.338], [-4.603, 5.491, 17.354], [-4.264, 9.481, 19.761], [3.396, 6.375, 19.933], [0.867, 7.404, 19.576], [-1.693, 8.42, 19.644], [-6.406, 7.927, 19.698], [-0.956, 3.27, 19.593], [-3.487, 4.308, 19.677], [-6.121, 5.349, 19.715], [1.178, 4.826, 19.81], [-1.343, 5.834, 19.731], [-3.863, 6.891, 19.746]]}, "structure_relaxed_in_r2scan": {"lattice_angstrom": [[4.014, 5.676, 0.0], [-8.028, 5.676, 0.0], [3.799, -2.92, 38.043]], "species": ["Al", "Al", "As", "Pd", "Pd", "Pd", "Pd", "Pd", "Pd", "Pd", "Pd", "Pd", "Al", "Al", "Pd", "Al", "As", "Pd", "Pd", "Pd", "Al", "Pd", "Pd", "Pd", "Pd", "As", "Pd", "Al", "Pd", "Al", "As", "As", "Pd", "As", "Pd", "Al", "Al", "As", "Al", "As", "As", "Al", "As", "Al", "As", "Al", "As", "Al", "As", "Al", "As", "Al", "As", "Al", "As", "Al", "As", "Al", "As", "Al", "As", "Al", "As", "Al", "As", "Al", "As", "Al", "As", "Al", "As", "Al", "As", "Al", "As", "Al", "As", "Al", "As", "Al", "As", "Al", "As", "As", "As", "As", "Al", "Al", "Al", "As", "As", "Al", "Pd", "Pd", "Pd", "As", "Pd", "Pd", "As", "Pd", "Pd", "Pd", "Pd", "Pd", "Al", "Al", "Al", "Al", "Al", "Pd", "Pd", "Pd", "Pd", "Pd", "Pd", "Pd", "Pd", "Pd", "Pd", "Al", "As", "Pd", "Pd", "Pd", "Pd", "Pd", "Pd", "Pd", "Pd", "Pd", "Pd", "Pd", "Pd", "Pd", "Pd", "Pd", "Pd", "Pd", "Pd", "Pd", "Pd", "Pd", "Pd"], "cartesian_positions_angstrom": [[-0.789, 1.4, -16.479], [-3.653, 5.389, -16.391], [-2.161, 9.04, -16.202], [-1.161, 3.963, -16.044], [-4.417, 10.155, -16.108], [-6.131, 5.885, -16.111], [1.093, 5.71, -15.974], [-1.555, 6.642, -15.858], [1.324, 2.873, -15.833], [-3.538, 2.913, -15.424], [-4.14, 7.605, -14.924], [-1.181, 1.546, -14.121], [2.342, 4.595, -14.092], [-2.198, 4.896, -14.04], [-4.686, 5.088, -13.892], [0.174, 6.61, -13.852], [-6.533, 7.058, -13.814], [0.036, 3.971, -13.398], [-1.78, 8.187, -13.532], [-3.468, 10.491, -12.981], [-3.726, 6.917, -12.55], [-3.037, 3.046, -12.477], [-5.496, 8.788, -11.936], [1.7, 5.837, -11.952], [-1.313, 5.885, -11.865], [-5.1, 4.084, -11.657], [0.137, 1.599, -11.553], [0.242, 4.023, -10.871], [-2.96, 8.468, -10.83], [-4.348, 10.674, -10.543], [-2.018, 2.136, -10.406], [-5.906, 7.14, -10.082], [-3.856, 5.728, -10.205], [-1.753, 6.748, -9.569], [0.563, 6.006, -9.457], [-5.94, 8.477, -8.0], [-2.068, 2.888, -8.001], [-4.03, 10.016, -8.119], [-1.988, 8.634, -7.974], [-3.999, 4.362, -8.064], [0.045, 4.113, -7.928], [-4.014, 5.676, -6.021], [-2.007, 7.095, -6.021], [-8.028, 5.676, -6.021], [-6.021, 7.095, -6.021], [0.0, 5.676, -6.021], [-2.007, 1.419, -6.021], [-2.007, 8.514, -4.014], [-4.014, 4.257, -4.014], [-6.021, 8.514, -4.014], [-4.014, 9.934, -4.014], [-2.007, 2.838, -4.014], [0.0, 4.257, -4.014], [-4.014, 5.676, -2.007], [-2.007, 7.095, -2.007], [0.0, 0.0, -2.007], [-6.021, 7.095, -2.007], [0.0, 5.676, -2.007], [-2.007, 1.419, -2.007], [-2.007, 8.514, 0.0], [-4.014, 4.257, 0.0], [-6.021, 8.514, 0.0], [-4.014, 9.934, 0.0], [-2.007, 2.838, 0.0], [0.0, 4.257, 0.0], [-4.014, 5.676, 2.007], [-2.007, 7.095, 2.007], [-8.028, 5.676, 2.007], [-6.021, 7.095, 2.007], [0.0, 5.676, 2.007], [-2.007, 1.419, 2.007], [-2.007, 8.514, 4.014], [-4.014, 4.257, 4.014], [2.007, 2.838, 4.014], [-4.014, 9.934, 4.014], [-2.007, 2.838, 4.014], [0.0, 4.257, 4.014], [-4.014, 5.676, 6.021], [-2.007, 7.095, 6.021], [-8.028, 5.676, 6.021], [-6.021, 7.095, 6.021], [0.0, 5.676, 6.021], [-2.007, 1.419, 6.021], [-3.976, 4.225, 7.942], [0.018, 4.155, 8.022], [-4.025, 10.005, 8.084], [-2.021, 2.761, 8.016], [-5.98, 8.506, 8.018], [-2.03, 8.515, 8.075], [0.651, 6.746, 9.731], [-3.568, 5.748, 9.941], [3.223, 5.453, 10.221], [-1.762, 7.314, 10.184], [-4.573, 8.028, 10.205], [-1.245, 2.349, 10.289], [-6.898, 7.344, 10.418], [0.954, 4.369, 10.463], [-3.704, 3.354, 10.954], [-2.12, 9.62, 11.081], [1.677, 6.384, 12.26], [-2.576, 5.671, 12.305], [-3.53, 11.15, 12.39], [0.33, 2.557, 12.59], [-3.382, 8.385, 12.801], [-5.366, 6.91, 12.773], [-2.212, 3.168, 12.838], [-0.924, 7.574, 12.869], [-0.219, 4.943, 12.895], [2.43, 4.06, 12.983], [-4.878, 4.514, 13.286], [3.378, 6.403, 14.742], [0.749, 7.612, 14.745], [-4.046, 6.653, 14.916], [-1.426, 5.917, 14.874], [-0.937, 3.327, 14.925], [-6.432, 7.887, 14.945], [1.197, 4.948, 14.965], [-4.311, 9.487, 15.124], [-1.854, 8.537, 15.126], [-6.358, 5.402, 15.337], [-3.434, 4.312, 15.468], [-4.941, 8.063, 17.368], [2.728, 4.99, 17.442], [0.177, 6.013, 17.307], [-2.413, 7.028, 17.338], [-7.192, 6.566, 17.374], [-1.654, 1.86, 17.195], [-0.196, 8.563, 17.319], [-2.792, 9.628, 17.448], [0.577, 3.456, 17.305], [-1.956, 4.465, 17.337], [-4.62, 5.494, 17.383], [-4.261, 9.469, 19.784], [3.393, 6.357, 19.962], [0.863, 7.388, 19.563], [-1.688, 8.42, 19.65], [-6.406, 7.917, 19.696], [-0.954, 3.25, 19.564], [-3.482, 4.307, 19.691], [-6.122, 5.347, 19.732], [1.175, 4.802, 19.806], [-1.34, 5.828, 19.707], [-3.856, 6.884, 19.761]]}}, {"contact_face": "(110)", "contact_strains_percent": [-3.2, -3.2], "area_angstrom2": 91.1, "formula": "Al63As60Pd79", "electron_barrier_eV": 1.03, "hole_barrier_eV": 0.96, "interface_energy_J_per_m2": -1.68, "rough_electron_barriers_at_the_semiconductors_upper_and_lower_faces_from_the_field_in_its_middle_eV": [0.95, 1.12], "depth_of_the_deepest_atom_whose_bonding_differs_from_the_bulks_angstrom": 4.1, "k_mesh": [4, 2, 1], "largest_force_eV_per_angstrom": 0.088, "relaxation_settled": true, "thickest_mixed_layer_angstrom": 8.1, "contact_atoms": 79, "contact_atoms_over_3.6_angstrom_from_the_semiconductors": 3, "structure_from_the_learned_potential": {"lattice_angstrom": [[8.028, 0.0, 0.0], [0.0, 11.353, 0.0], [2.966, 0.836, 41.51]], "species": ["As", "Al", "Pd", "Pd", "Pd", "Pd", "Pd", "Pd", "Pd", "Al", "Pd", "As", "Pd", "Pd", "Pd", "Pd", "Pd", "Al", "Al", "Al", "As", "Al", "Al", "Pd", "Pd", "Pd", "Pd", "As", "Pd", "Pd", "Al", "Pd", "Al", "Pd", "Pd", "Pd", "Pd", "Pd", "Pd", "As", "Al", "As", "As", "As", "As", "As", "As", "As", "Al", "Al", "Al", "Al", "Al", "Al", "Al", "Al", "As", "As", "As", "As", "Al", "As", "Al", "As", "Al", "As", "Al", "As", "Al", "As", "Al", "As", "Al", "As", "Al", "As", "Al", "As", "Al", "As", "Al", "As", "Al", "As", "Al", "As", "Al", "As", "Al", "As", "Al", "As", "Al", "As", "Al", "As", "Al", "As", "Al", "As", "Al", "As", "Al", "As", "Al", "As", "Al", "As", "Al", "As", "Al", "As", "Al", "As", "Al", "As", "As", "As", "As", "As", "Al", "Al", "Al", "Al", "Al", "Al", "Al", "Al", "As", "As", "As", "As", "Pd", "Pd", "As", "Pd", "Pd", "As", "As", "Pd", "Al", "Pd", "As", "Pd", "Pd", "Al", "As", "Al", "Pd", "Pd", "Pd", "Pd", "Pd", "Pd", "Pd", "Al", "Pd", "Al", "Pd", "Al", "Pd", "Pd", "As", "Pd", "Al", "As", "Pd", "Pd", "Pd", "Pd", "Pd", "Pd", "Al", "Al", "As", "Pd", "Pd", "Pd", "Pd", "Pd", "Pd", "Pd", "Pd", "Pd", "Pd", "Pd", "Pd", "Pd", "Pd", "Pd", "Pd", "Pd", "Pd", "Pd", "Pd", "Pd", "Pd", "Pd", "Pd", "Pd", "Pd", "Pd"], "cartesian_positions_angstrom": [[0.59, 0.697, -18.544], [4.916, 10.801, -18.301], [5.841, 8.492, -18.001], [6.749, 5.733, -17.863], [2.332, 7.239, -17.847], [3.263, 4.68, -17.734], [1.328, 9.756, -17.957], [4.222, 1.775, -17.499], [7.814, 2.99, -17.37], [0.966, 5.419, -16.806], [6.97, 11.409, -16.744], [2.105, 2.898, -16.598], [7.952, 7.776, -16.523], [5.491, 3.907, -16.328], [3.671, 9.422, -16.485], [4.603, 6.757, -16.283], [2.042, 0.448, -16.185], [6.036, 9.136, -15.592], [4.7, 11.594, -15.528], [1.203, 9.607, -15.427], [6.669, 5.888, -15.23], [6.755, 2.106, -15.134], [3.479, 4.804, -15.069], [2.093, 6.999, -15.003], [0.987, 4.052, -14.546], [3.496, 2.256, -14.623], [6.988, 11.064, -14.074], [4.26, 7.649, -13.886], [3.137, 10.595, -13.935], [7.755, 8.384, -13.836], [1.381, 0.972, -13.732], [5.54, 3.881, -13.586], [0.808, 6.326, -13.013], [6.132, 6.401, -12.667], [3.255, 5.606, -12.704], [7.461, 2.006, -12.724], [2.261, 8.407, -12.402], [4.755, 1.244, -12.39], [2.042, 2.899, -12.141], [0.355, 10.161, -12.138], [6.204, 8.806, -11.928], [7.795, 4.324, -12.043], [4.156, 10.089, -11.798], [4.278, 3.601, -11.605], [2.034, 7.112, -10.22], [6.063, 1.42, -10.122], [1.974, 1.535, -10.052], [6.072, 7.122, -10.021], [4.052, 5.685, -10.054], [0.041, 11.386, -9.985], [0.035, 5.68, -9.951], [3.977, 11.51, -9.851], [2.027, 8.459, -8.084], [5.999, 2.832, -8.076], [1.998, 2.856, -8.016], [6.028, 8.548, -7.994], [0.037, 9.905, -8.033], [4.009, 4.268, -8.025], [4.0, 9.912, -7.995], [8.014, 4.239, -7.993], [0.0, 0.0, -6.021], [6.021, 7.095, -6.021], [0.0, 5.676, -6.021], [6.021, 1.419, -6.021], [4.014, 0.0, -6.021], [2.007, 7.095, -6.021], [4.014, 5.676, -6.021], [2.007, 1.419, -6.021], [2.007, 2.838, -4.014], [0.0, 9.934, -4.014], [2.007, 8.514, -4.014], [0.0, 4.257, -4.014], [6.021, 2.838, -4.014], [4.014, 9.934, -4.014], [6.021, 8.514, -4.014], [4.014, 4.257, -4.014], [4.014, 5.676, -2.007], [2.007, 1.419, -2.007], [4.014, 0.0, -2.007], [2.007, 7.095, -2.007], [8.028, 5.676, -2.007], [6.021, 1.419, -2.007], [8.028, 0.0, -2.007], [6.021, 7.095, -2.007], [6.021, 8.514, 0.0], [4.014, 4.257, 0.0], [6.021, 2.838, 0.0], [4.014, 9.934, 0.0], [2.007, 8.514, 0.0], [0.0, 4.257, 0.0], [2.007, 2.838, 0.0], [0.0, 9.934, 0.0], [0.0, 0.0, 2.007], [6.021, 7.095, 2.007], [0.0, 5.676, 2.007], [6.021, 1.419, 2.007], [4.014, 0.0, 2.007], [2.007, 7.095, 2.007], [4.014, 5.676, 2.007], [2.007, 1.419, 2.007], [2.007, 2.838, 4.014], [0.0, 9.934, 4.014], [2.007, 8.514, 4.014], [0.0, 4.257, 4.014], [6.021, 2.838, 4.014], [4.014, 9.934, 4.014], [6.021, 8.514, 4.014], [4.014, 4.257, 4.014], [4.014, 5.676, 6.021], [2.007, 1.419, 6.021], [4.014, 0.0, 6.021], [2.007, 7.095, 6.021], [0.0, 5.676, 6.021], [6.021, 1.419, 6.021], [0.0, 0.0, 6.021], [6.021, 7.095, 6.021], [0.016, 4.265, 8.03], [7.982, 9.931, 8.002], [4.044, 9.921, 8.016], [4.007, 4.279, 8.104], [1.99, 8.516, 7.98], [6.025, 2.847, 8.052], [6.018, 8.489, 8.03], [2.012, 2.799, 8.073], [0.027, 5.805, 9.972], [3.996, 5.817, 10.051], [7.834, 11.311, 10.061], [4.318, 11.287, 10.085], [6.056, 1.675, 10.224], [2.065, 1.171, 10.012], [6.062, 7.28, 10.215], [2.022, 7.239, 10.098], [2.089, 9.794, 10.282], [6.072, 9.704, 11.409], [0.422, 3.989, 11.682], [5.005, 5.956, 12.309], [6.079, 3.286, 12.245], [0.416, 9.684, 12.16], [3.744, 9.815, 12.254], [7.43, 7.381, 12.462], [1.872, 2.03, 12.282], [1.901, 5.947, 12.476], [3.593, 3.969, 12.144], [1.984, 11.182, 13.397], [7.053, 11.103, 13.665], [7.553, 5.15, 13.687], [5.44, 1.565, 13.851], [5.838, 8.64, 13.878], [3.354, 8.037, 13.906], [0.135, 2.466, 14.078], [3.146, 2.596, 14.355], [4.47, 10.657, 14.563], [5.761, 6.377, 14.851], [0.45, 8.903, 14.555], [5.761, 3.666, 15.141], [3.491, 5.394, 14.498], [1.248, 6.442, 15.196], [2.589, 9.617, 15.859], [0.765, 0.162, 15.812], [6.792, 9.998, 16.196], [6.028, 0.962, 16.161], [7.101, 7.607, 16.683], [1.306, 2.526, 16.271], [3.61, 7.278, 16.532], [7.852, 4.995, 16.491], [4.691, 2.906, 17.286], [5.659, 5.326, 17.523], [2.696, 4.511, 16.768], [3.243, 1.004, 16.704], [4.559, 9.979, 17.371], [0.898, 9.317, 17.584], [7.183, 2.912, 17.652], [1.539, 6.823, 17.897], [7.97, 0.458, 18.131], [5.23, 7.71, 18.357], [4.825, 3.541, 19.524], [1.59, 2.362, 18.759], [5.572, 0.95, 18.929], [3.607, 5.892, 19.18], [0.538, 4.841, 18.975], [2.994, 8.502, 19.177], [7.501, 7.256, 19.327], [2.301, 11.104, 18.958], [6.651, 9.821, 19.097], [2.502, 4.075, 20.844], [7.266, 2.933, 20.553], [3.434, 1.582, 20.561], [1.633, 6.619, 20.799], [6.244, 5.38, 20.762], [0.831, 9.2, 20.59], [5.205, 7.85, 20.775], [8.055, 0.428, 20.518], [4.406, 10.417, 20.574], [0.348, 4.688, 22.32], [4.932, 3.501, 22.307], [1.23, 2.218, 22.325], [7.492, 7.317, 22.216], [3.924, 5.963, 22.218], [6.605, 9.848, 22.033], [3.013, 8.537, 22.157], [5.835, 1.036, 21.988], [2.132, 11.057, 22.009]]}, "structure_relaxed_in_r2scan": {"lattice_angstrom": [[8.028, 0.0, 0.0], [0.0, 11.353, 0.0], [2.986, 0.852, 41.518]], "species": ["As", "Al", "Pd", "Pd", "Pd", "Pd", "Pd", "Pd", "Pd", "Al", "Pd", "As", "Pd", "Pd", "Pd", "Pd", "Pd", "Al", "Al", "Al", "As", "Al", "Al", "Pd", "Pd", "Pd", "Pd", "As", "Pd", "Pd", "Al", "Pd", "Al", "Pd", "Pd", "Pd", "Pd", "Pd", "Pd", "As", "Al", "As", "As", "As", "As", "As", "As", "As", "Al", "Al", "Al", "Al", "Al", "Al", "Al", "Al", "As", "As", "As", "As", "Al", "As", "Al", "As", "Al", "As", "Al", "As", "Al", "As", "Al", "As", "Al", "As", "Al", "As", "Al", "As", "Al", "As", "Al", "As", "Al", "As", "Al", "As", "Al", "As", "Al", "As", "Al", "As", "Al", "As", "Al", "As", "Al", "As", "Al", "As", "Al", "As", "Al", "As", "Al", "As", "Al", "As", "Al", "As", "Al", "As", "Al", "As", "Al", "As", "As", "As", "As", "As", "Al", "Al", "Al", "Al", "Al", "Al", "Al", "Al", "As", "As", "As", "As", "Pd", "Pd", "As", "Pd", "Pd", "As", "As", "Pd", "Al", "Pd", "As", "Pd", "Pd", "Al", "As", "Al", "Pd", "Pd", "Pd", "Pd", "Pd", "Pd", "Pd", "Al", "Pd", "Al", "Pd", "Al", "Pd", "Pd", "As", "Pd", "Al", "As", "Pd", "Pd", "Pd", "Pd", "Pd", "Pd", "Al", "Al", "As", "Pd", "Pd", "Pd", "Pd", "Pd", "Pd", "Pd", "Pd", "Pd", "Pd", "Pd", "Pd", "Pd", "Pd", "Pd", "Pd", "Pd", "Pd", "Pd", "Pd", "Pd", "Pd", "Pd", "Pd", "Pd", "Pd", "Pd"], "cartesian_positions_angstrom": [[0.579, 0.681, -18.571], [4.898, 10.795, -18.314], [5.814, 8.479, -17.986], [6.754, 5.72, -17.897], [2.339, 7.233, -17.857], [3.242, 4.657, -17.78], [1.334, 9.742, -17.966], [4.175, 1.777, -17.542], [7.789, 2.977, -17.422], [0.97, 5.423, -16.843], [6.983, 11.44, -16.723], [2.064, 2.912, -16.576], [7.947, 7.775, -16.528], [5.464, 3.858, -16.348], [3.679, 9.409, -16.485], [4.626, 6.672, -16.314], [1.986, 0.447, -16.189], [6.042, 9.167, -15.618], [4.658, 11.613, -15.554], [1.233, 9.573, -15.452], [6.728, 5.78, -15.244], [6.739, 2.108, -15.114], [3.476, 4.79, -15.093], [2.121, 7.011, -15.054], [1.016, 4.103, -14.507], [3.435, 2.24, -14.613], [6.781, 11.104, -14.03], [4.284, 7.659, -13.892], [3.1, 10.576, -13.948], [7.73, 8.465, -13.854], [1.292, 0.924, -13.732], [5.467, 3.895, -13.621], [0.765, 6.393, -13.1], [6.136, 6.4, -12.688], [3.208, 5.615, -12.723], [7.395, 2.042, -12.67], [2.272, 8.382, -12.404], [4.733, 1.224, -12.429], [1.99, 2.859, -12.154], [0.384, 10.208, -12.18], [6.228, 8.81, -11.905], [7.836, 4.365, -12.042], [4.174, 10.067, -11.823], [4.224, 3.595, -11.606], [2.056, 7.108, -10.194], [6.099, 1.442, -10.131], [1.995, 1.51, -10.038], [6.088, 7.097, -10.015], [4.063, 5.665, -10.064], [0.042, 11.371, -10.002], [0.073, 5.674, -9.933], [4.019, 11.501, -9.88], [2.042, 8.468, -8.084], [6.022, 2.824, -8.077], [2.021, 2.861, -8.014], [6.037, 8.543, -8.003], [0.046, 9.908, -8.033], [4.033, 4.272, -8.018], [4.017, 9.923, -7.996], [8.032, 4.236, -7.978], [0.0, 0.0, -6.021], [6.021, 7.095, -6.021], [0.0, 5.676, -6.021], [6.021, 1.419, -6.021], [4.014, 0.0, -6.021], [2.007, 7.095, -6.021], [4.014, 5.676, -6.021], [2.007, 1.419, -6.021], [2.007, 2.838, -4.014], [0.0, 9.934, -4.014], [2.007, 8.514, -4.014], [0.0, 4.257, -4.014], [6.021, 2.838, -4.014], [4.014, 9.934, -4.014], [6.021, 8.514, -4.014], [4.014, 4.257, -4.014], [4.014, 5.676, -2.007], [2.007, 1.419, -2.007], [4.014, 0.0, -2.007], [2.007, 7.095, -2.007], [8.028, 5.676, -2.007], [6.021, 1.419, -2.007], [8.028, 0.0, -2.007], [6.021, 7.095, -2.007], [6.021, 8.514, 0.0], [4.014, 4.257, 0.0], [6.021, 2.838, 0.0], [4.014, 9.934, 0.0], [2.007, 8.514, 0.0], [0.0, 4.257, 0.0], [2.007, 2.838, 0.0], [0.0, 9.934, 0.0], [0.0, 0.0, 2.007], [6.021, 7.095, 2.007], [0.0, 5.676, 2.007], [6.021, 1.419, 2.007], [4.014, 0.0, 2.007], [2.007, 7.095, 2.007], [4.014, 5.676, 2.007], [2.007, 1.419, 2.007], [2.007, 2.838, 4.014], [0.0, 9.934, 4.014], [2.007, 8.514, 4.014], [0.0, 4.257, 4.014], [6.021, 2.838, 4.014], [4.014, 9.934, 4.014], [6.021, 8.514, 4.014], [4.014, 4.257, 4.014], [4.014, 5.676, 6.021], [2.007, 1.419, 6.021], [4.014, 0.0, 6.021], [2.007, 7.095, 6.021], [0.0, 5.676, 6.021], [6.021, 1.419, 6.021], [0.0, 0.0, 6.021], [6.021, 7.095, 6.021], [0.019, 4.256, 8.01], [7.973, 9.937, 8.007], [4.056, 9.936, 8.026], [4.018, 4.277, 8.091], [1.991, 8.539, 7.965], [6.031, 2.837, 8.068], [6.014, 8.479, 8.05], [2.02, 2.805, 8.07], [0.02, 5.766, 9.96], [3.986, 5.799, 10.05], [7.864, 11.279, 10.104], [4.272, 11.306, 10.115], [6.068, 1.633, 10.223], [2.05, 1.184, 9.988], [6.072, 7.213, 10.196], [2.005, 7.194, 10.042], [2.091, 9.714, 10.287], [6.056, 9.607, 11.39], [0.432, 4.036, 11.73], [4.975, 5.998, 12.306], [6.099, 3.241, 12.24], [0.428, 9.716, 12.158], [3.749, 9.846, 12.241], [7.45, 7.387, 12.473], [1.896, 2.086, 12.251], [1.929, 6.01, 12.496], [3.622, 3.956, 12.14], [1.976, 11.264, 13.389], [7.0, 11.04, 13.689], [7.56, 5.167, 13.729], [5.39, 1.531, 13.832], [5.829, 8.603, 13.894], [3.345, 8.037, 13.897], [0.124, 2.363, 14.057], [3.133, 2.601, 14.386], [4.437, 10.626, 14.56], [5.732, 6.342, 14.858], [0.466, 8.894, 14.575], [5.784, 3.653, 15.116], [3.476, 5.383, 14.485], [1.266, 6.405, 15.209], [2.589, 9.61, 15.893], [0.772, 0.146, 15.807], [6.801, 9.998, 16.197], [6.019, 0.972, 16.162], [7.103, 7.594, 16.647], [1.259, 2.539, 16.262], [3.618, 7.294, 16.522], [7.859, 5.005, 16.53], [4.669, 2.908, 17.293], [5.66, 5.322, 17.502], [2.713, 4.494, 16.764], [3.228, 1.016, 16.691], [4.587, 10.009, 17.362], [0.867, 9.329, 17.592], [7.177, 2.928, 17.675], [1.547, 6.843, 17.895], [7.953, 0.437, 18.133], [5.24, 7.738, 18.367], [4.849, 3.552, 19.519], [1.568, 2.341, 18.749], [5.615, 0.959, 18.959], [3.6, 5.901, 19.144], [0.583, 4.838, 18.975], [2.997, 8.519, 19.151], [7.508, 7.246, 19.292], [2.292, 11.109, 18.955], [6.636, 9.815, 19.157], [2.51, 4.077, 20.824], [7.296, 2.95, 20.557], [3.431, 1.586, 20.538], [1.642, 6.629, 20.792], [6.258, 5.384, 20.771], [0.852, 9.198, 20.589], [5.222, 7.859, 20.782], [8.056, 0.428, 20.526], [4.377, 10.42, 20.583], [0.37, 4.69, 22.314], [4.916, 3.506, 22.291], [1.234, 2.209, 22.309], [7.509, 7.323, 22.207], [3.936, 5.969, 22.195], [6.61, 9.862, 22.042], [3.016, 8.541, 22.174], [5.832, 1.052, 21.957], [2.131, 11.052, 22.015]]}}, {"contact_face": "(111)", "contact_strains_percent": [0.1, -6.1], "area_angstrom2": 68.4, "formula": "Al41As37Pd61", "electron_barrier_eV": 1.04, "hole_barrier_eV": 0.96, "interface_energy_J_per_m2": -1.9, "rough_electron_barriers_at_the_semiconductors_upper_and_lower_faces_from_the_field_in_its_middle_eV": [0.98, 1.09], "depth_of_the_deepest_atom_whose_bonding_differs_from_the_bulks_angstrom": 6.0, "k_mesh": [4, 4, 1], "largest_force_eV_per_angstrom": 0.056, "relaxation_settled": true, "thickest_mixed_layer_angstrom": 6.5, "contact_atoms": 61, "contact_atoms_over_3.6_angstrom_from_the_semiconductors": 1, "structure_from_the_learned_potential": {"lattice_angstrom": [[4.014, 5.676, 0.0], [-8.028, 5.676, 0.0], [-5.229, 1.914, 37.321]], "species": ["As", "As", "Al", "Pd", "Pd", "Pd", "Pd", "Pd", "Pd", "Pd", "Pd", "Pd", "Pd", "Al", "Al", "Pd", "Al", "Pd", "Pd", "Pd", "As", "Al", "Pd", "Pd", "Pd", "Pd", "Al", "As", "Al", "Pd", "Al", "Al", "As", "As", "As", "Al", "As", "Al", "As", "Al", "As", "Al", "As", "Al", "As", "Al", "As", "Al", "As", "Al", "As", "Al", "As", "Al", "As", "Al", "As", "Al", "As", "Al", "As", "Al", "As", "Al", "As", "Al", "As", "Al", "As", "Al", "As", "Al", "As", "Al", "As", "Al", "As", "As", "As", "As", "Al", "Al", "Al", "As", "Al", "Al", "Pd", "As", "Pd", "Pd", "Pd", "Pd", "As", "As", "Al", "Pd", "Pd", "Pd", "Pd", "Al", "Pd", "Pd", "Pd", "Pd", "Pd", "As", "Al", "Pd", "Pd", "Pd", "Pd", "Pd", "Pd", "Al", "Al", "Al", "As", "Pd", "Pd", "Pd", "Pd", "Pd", "Pd", "Pd", "Pd", "Pd", "Pd", "Pd", "Pd", "Pd", "Pd", "Pd", "Pd", "Pd", "Pd", "Pd", "Pd", "Pd", "Pd"], "cartesian_positions_angstrom": [[-6.53, 6.587, -14.81], [1.988, 5.109, -14.713], [-1.884, 4.973, -14.64], [1.415, 7.491, -14.37], [-4.239, 7.146, -14.389], [-3.184, 9.85, -14.316], [0.264, 3.256, -14.349], [-4.313, 4.298, -14.225], [-1.506, 7.407, -14.227], [-0.154, 0.805, -12.984], [0.107, 5.653, -12.608], [-1.857, 3.617, -12.571], [2.605, 3.884, -12.583], [-0.103, 8.214, -12.386], [-3.19, 8.258, -12.424], [-3.3, 5.819, -12.184], [0.386, 3.013, -11.888], [-1.827, 10.238, -11.71], [-6.55, 7.069, -10.402], [2.218, 7.158, -10.869], [-4.161, 10.94, -10.796], [-1.272, 4.87, -10.5], [-1.705, 7.335, -10.475], [-3.452, 3.668, -10.256], [1.292, 4.485, -10.058], [-4.177, 8.554, -10.034], [-4.287, 6.041, -9.934], [0.35, 6.729, -9.334], [-6.2, 8.197, -8.224], [3.407, 6.242, -8.526], [-2.167, 2.786, -8.16], [-2.108, 8.389, -8.189], [-4.24, 4.317, -7.975], [-0.096, 4.115, -7.976], [-4.185, 9.595, -7.695], [-4.014, 5.676, -6.021], [-2.007, 7.095, -6.021], [-8.028, 5.676, -6.021], [-6.021, 7.095, -6.021], [0.0, 5.676, -6.021], [-2.007, 1.419, -6.021], [-2.007, 8.514, -4.014], [-4.014, 4.257, -4.014], [-6.021, 8.514, -4.014], [-4.014, 9.934, -4.014], [-2.007, 2.838, -4.014], [0.0, 4.257, -4.014], [-4.014, 5.676, -2.007], [-2.007, 7.095, -2.007], [0.0, 0.0, -2.007], [-6.021, 7.095, -2.007], [0.0, 5.676, -2.007], [-2.007, 1.419, -2.007], [-2.007, 8.514, 0.0], [-4.014, 4.257, 0.0], [-6.021, 8.514, 0.0], [-4.014, 9.934, 0.0], [-2.007, 2.838, 0.0], [0.0, 4.257, 0.0], [-4.014, 5.676, 2.007], [-2.007, 7.095, 2.007], [-8.028, 5.676, 2.007], [-6.021, 7.095, 2.007], [0.0, 5.676, 2.007], [-2.007, 1.419, 2.007], [-2.007, 8.514, 4.014], [-4.014, 4.257, 4.014], [2.007, 2.838, 4.014], [-4.014, 9.934, 4.014], [-2.007, 2.838, 4.014], [0.0, 4.257, 4.014], [-4.014, 5.676, 6.021], [-2.007, 7.095, 6.021], [-8.028, 5.676, 6.021], [-6.021, 7.095, 6.021], [0.0, 5.676, 6.021], [-2.007, 1.419, 6.021], [-3.917, 4.179, 7.899], [0.012, 4.199, 7.948], [-4.163, 9.863, 8.066], [-2.011, 8.615, 8.033], [-2.112, 2.536, 8.255], [-6.091, 8.238, 8.28], [0.385, 6.214, 9.306], [-3.832, 5.928, 9.561], [3.842, 5.972, 9.776], [-0.357, 2.699, 9.966], [-1.8, 7.209, 10.132], [-2.61, 9.771, 10.381], [-5.944, 6.886, 10.399], [-2.298, 4.141, 11.357], [0.743, 5.073, 11.402], [-5.624, 8.923, 11.699], [-4.631, 4.95, 11.704], [1.914, 7.321, 11.743], [-3.6, 7.433, 12.014], [3.518, 5.43, 12.169], [-0.745, 7.255, 12.597], [0.229, 2.572, 12.721], [-0.98, 4.849, 13.354], [-2.21, 9.689, 13.219], [-3.506, 5.21, 13.845], [-4.814, 8.967, 14.045], [-2.434, 2.718, 13.964], [1.336, 5.582, 14.047], [-7.081, 6.264, 14.083], [-2.756, 7.417, 14.528], [0.637, 2.798, 15.549], [-1.504, 4.767, 15.776], [-0.472, 7.437, 15.624], [3.468, 5.744, 15.877], [-5.251, 6.466, 15.646], [-2.544, 9.495, 15.877], [-4.014, 4.218, 16.121], [-1.82, 2.218, 16.287], [-4.962, 8.841, 16.441], [0.903, 5.244, 16.413], [-7.201, 6.91, 18.138], [-3.915, 10.039, 18.328], [-4.65, 7.373, 18.265], [-0.981, 3.312, 18.276], [2.274, 6.389, 18.333], [1.542, 3.796, 18.318], [-2.856, 5.385, 18.116], [0.454, 8.452, 18.128], [-0.341, 5.913, 18.345], [-5.404, 4.849, 18.173], [-2.114, 7.93, 18.088], [-0.601, 1.793, 20.664], [2.668, 4.85, 20.733], [-6.072, 7.979, 20.664], [-2.453, 3.884, 20.476], [0.867, 6.93, 20.677], [0.098, 4.384, 20.717], [-4.264, 5.9, 20.51], [-1.008, 9.022, 20.527], [-1.723, 6.442, 20.655], [-6.819, 5.382, 20.707], [-3.523, 8.47, 20.493]]}, "structure_relaxed_in_r2scan": {"lattice_angstrom": [[4.014, 5.676, 0.0], [-8.028, 5.676, 0.0], [-5.354, 1.881, 37.296]], "species": ["As", "As", "Al", "Pd", "Pd", "Pd", "Pd", "Pd", "Pd", "Pd", "Pd", "Pd", "Pd", "Al", "Al", "Pd", "Al", "Pd", "Pd", "Pd", "As", "Al", "Pd", "Pd", "Pd", "Pd", "Al", "As", "Al", "Pd", "Al", "Al", "As", "As", "As", "Al", "As", "Al", "As", "Al", "As", "Al", "As", "Al", "As", "Al", "As", "Al", "As", "Al", "As", "Al", "As", "Al", "As", "Al", "As", "Al", "As", "Al", "As", "Al", "As", "Al", "As", "Al", "As", "Al", "As", "Al", "As", "Al", "As", "Al", "As", "Al", "As", "As", "As", "As", "Al", "Al", "Al", "As", "Al", "Al", "Pd", "As", "Pd", "Pd", "Pd", "Pd", "As", "As", "Al", "Pd", "Pd", "Pd", "Pd", "Al", "Pd", "Pd", "Pd", "Pd", "Pd", "As", "Al", "Pd", "Pd", "Pd", "Pd", "Pd", "Pd", "Al", "Al", "Al", "As", "Pd", "Pd", "Pd", "Pd", "Pd", "Pd", "Pd", "Pd", "Pd", "Pd", "Pd", "Pd", "Pd", "Pd", "Pd", "Pd", "Pd", "Pd", "Pd", "Pd", "Pd", "Pd"], "cartesian_positions_angstrom": [[-6.456, 6.637, -14.857], [2.102, 5.112, -14.773], [-1.857, 5.012, -14.623], [1.459, 7.475, -14.333], [-4.18, 7.162, -14.378], [-3.147, 9.843, -14.322], [0.3, 3.301, -14.357], [-4.269, 4.341, -14.199], [-1.476, 7.441, -14.173], [-0.03, 0.804, -13.016], [0.126, 5.694, -12.562], [-1.817, 3.685, -12.576], [2.6, 3.916, -12.622], [-0.042, 8.294, -12.385], [-3.166, 8.324, -12.39], [-3.241, 5.898, -12.097], [0.397, 3.012, -11.902], [-1.754, 10.317, -11.784], [-6.661, 7.082, -10.325], [2.205, 7.083, -11.068], [-4.109, 10.847, -10.832], [-1.222, 4.955, -10.496], [-1.586, 7.441, -10.508], [-3.33, 3.699, -10.233], [1.307, 4.414, -10.048], [-4.175, 8.411, -10.036], [-4.464, 5.939, -9.938], [0.499, 6.744, -9.354], [-6.206, 8.214, -8.191], [3.191, 6.138, -8.625], [-2.185, 2.833, -8.081], [-2.12, 8.367, -8.203], [-4.274, 4.303, -7.972], [-0.098, 4.094, -7.93], [-4.197, 9.6, -7.713], [-4.014, 5.676, -6.021], [-2.007, 7.095, -6.021], [-8.028, 5.676, -6.021], [-6.021, 7.095, -6.021], [0.0, 5.676, -6.021], [-2.007, 1.419, -6.021], [-2.007, 8.514, -4.014], [-4.014, 4.257, -4.014], [-6.021, 8.514, -4.014], [-4.014, 9.934, -4.014], [-2.007, 2.838, -4.014], [0.0, 4.257, -4.014], [-4.014, 5.676, -2.007], [-2.007, 7.095, -2.007], [0.0, 0.0, -2.007], [-6.021, 7.095, -2.007], [0.0, 5.676, -2.007], [-2.007, 1.419, -2.007], [-2.007, 8.514, 0.0], [-4.014, 4.257, 0.0], [-6.021, 8.514, 0.0], [-4.014, 9.934, 0.0], [-2.007, 2.838, 0.0], [0.0, 4.257, 0.0], [-4.014, 5.676, 2.007], [-2.007, 7.095, 2.007], [-8.028, 5.676, 2.007], [-6.021, 7.095, 2.007], [0.0, 5.676, 2.007], [-2.007, 1.419, 2.007], [-2.007, 8.514, 4.014], [-4.014, 4.257, 4.014], [2.007, 2.838, 4.014], [-4.014, 9.934, 4.014], [-2.007, 2.838, 4.014], [0.0, 4.257, 4.014], [-4.014, 5.676, 6.021], [-2.007, 7.095, 6.021], [-8.028, 5.676, 6.021], [-6.021, 7.095, 6.021], [0.0, 5.676, 6.021], [-2.007, 1.419, 6.021], [-3.933, 4.16, 7.869], [-0.004, 4.199, 7.948], [-4.182, 9.865, 8.059], [-2.029, 8.61, 8.02], [-2.108, 2.538, 8.251], [-6.104, 8.229, 8.293], [0.373, 6.205, 9.326], [-3.822, 5.832, 9.595], [3.869, 5.936, 9.794], [-0.375, 2.641, 9.971], [-1.825, 7.172, 10.154], [-2.579, 9.714, 10.35], [-5.934, 6.864, 10.415], [-2.244, 4.141, 11.431], [0.721, 5.113, 11.469], [-5.677, 8.95, 11.689], [-4.609, 4.901, 11.707], [1.958, 7.314, 11.747], [-3.606, 7.487, 11.991], [3.555, 5.403, 12.187], [-0.793, 7.242, 12.618], [0.186, 2.618, 12.761], [-0.936, 4.865, 13.45], [-2.243, 9.701, 13.228], [-3.504, 5.25, 13.87], [-4.862, 8.899, 14.056], [-2.467, 2.74, 13.956], [1.385, 5.65, 14.099], [-7.052, 6.316, 14.062], [-2.752, 7.441, 14.505], [0.618, 2.772, 15.596], [-1.521, 4.719, 15.823], [-0.491, 7.394, 15.613], [3.564, 5.769, 15.916], [-5.282, 6.465, 15.68], [-2.541, 9.455, 15.882], [-4.01, 4.196, 16.117], [-1.856, 2.173, 16.259], [-4.968, 8.875, 16.458], [0.971, 5.176, 16.454], [-7.187, 6.908, 18.19], [-3.894, 10.038, 18.33], [-4.641, 7.376, 18.253], [-0.958, 3.297, 18.244], [2.296, 6.376, 18.343], [1.572, 3.774, 18.413], [-2.855, 5.371, 18.105], [0.476, 8.429, 18.087], [-0.327, 5.899, 18.325], [-5.391, 4.849, 18.135], [-2.106, 7.921, 18.068], [-0.609, 1.798, 20.659], [2.678, 4.856, 20.771], [-6.068, 7.973, 20.751], [-2.44, 3.873, 20.437], [0.854, 6.935, 20.668], [0.097, 4.39, 20.733], [-4.264, 5.9, 20.472], [-0.999, 9.025, 20.439], [-1.73, 6.442, 20.599], [-6.816, 5.38, 20.721], [-3.525, 8.48, 20.48]]}}, {"contact_face": "(110)", "contact_strains_percent": [2.7, 2.7], "area_angstrom2": 68.4, "formula": "Al40As37Pd59", "electron_barrier_eV": 1.08, "hole_barrier_eV": 0.91, "interface_energy_J_per_m2": -1.58, "depth_of_the_deepest_atom_whose_bonding_differs_from_the_bulks_angstrom": 4.1, "k_mesh": [4, 4, 1], "largest_force_eV_per_angstrom": 0.101, "relaxation_settled": true, "thickest_mixed_layer_angstrom": 4.7, "contact_atoms": 59, "contact_atoms_over_3.6_angstrom_from_the_semiconductors": 12, "structure_from_the_learned_potential": {"lattice_angstrom": [[4.014, 5.676, 0.0], [-8.028, 5.676, 0.0], [0.501, 2.819, 36.752]], "species": ["Pd", "Pd", "Pd", "Pd", "Pd", "Pd", "Al", "As", "As", "Al", "Al", "Pd", "Al", "Pd", "Pd", "Pd", "Al", "Pd", "Pd", "Al", "Pd", "As", "Pd", "Pd", "Al", "As", "As", "Pd", "Pd", "Al", "Al", "Al", "As", "As", "As", "Al", "As", "Al", "As", "Al", "As", "Al", "As", "Al", "As", "Al", "As", "Al", "As", "Al", "As", "Al", "As", "Al", "As", "Al", "As", "Al", "As", "Al", "As", "Al", "As", "Al", "As", "Al", "As", "Al", "As", "Al", "As", "Al", "As", "Al", "As", "Al", "As", "As", "As", "As", "Al", "Al", "Al", "Pd", "Al", "Pd", "As", "As", "Pd", "Pd", "Al", "As", "Pd", "Pd", "As", "Pd", "Pd", "Pd", "Pd", "Pd", "Pd", "Al", "Al", "Al", "As", "Al", "Pd", "Pd", "Pd", "Pd", "Pd", "Pd", "Pd", "Pd", "Pd", "Pd", "Pd", "Pd", "Pd", "Pd", "Pd", "Pd", "Pd", "Pd", "Pd", "Pd", "Pd", "Pd", "Pd", "Pd", "Pd", "Pd", "Pd", "Pd", "Pd", "Pd"], "cartesian_positions_angstrom": [[0.694, 1.601, -14.902], [-1.98, 9.338, -14.898], [-3.362, 4.582, -14.678], [2.013, 6.262, -14.84], [-0.792, 5.596, -14.683], [-4.69, 8.341, -14.64], [-2.619, 7.151, -13.93], [0.892, 4.026, -14.009], [-3.913, 10.737, -14.01], [-5.381, 6.0, -13.858], [0.371, 7.856, -13.764], [-1.22, 2.834, -13.199], [-2.51, 4.724, -12.276], [-4.921, 3.968, -12.316], [1.445, 2.358, -12.299], [-1.109, 6.803, -11.987], [-4.747, 9.577, -11.885], [1.432, 5.616, -12.145], [-4.069, 6.839, -11.876], [-0.63, 1.526, -11.101], [-2.878, 2.507, -10.807], [-2.485, 8.481, -10.73], [-0.628, 4.214, -10.671], [-3.284, 10.817, -10.332], [-4.697, 5.034, -10.145], [-5.979, 7.236, -10.046], [-0.146, 6.362, -9.561], [-2.644, 6.301, -9.429], [2.233, 5.886, -9.39], [-1.981, 2.591, -8.31], [-2.052, 8.464, -8.081], [-5.934, 8.561, -7.962], [-4.007, 10.028, -8.032], [0.003, 4.132, -8.009], [-3.911, 4.176, -7.992], [-4.014, 5.676, -6.021], [-2.007, 7.095, -6.021], [-8.028, 5.676, -6.021], [-6.021, 7.095, -6.021], [0.0, 5.676, -6.021], [-2.007, 1.419, -6.021], [-2.007, 8.514, -4.014], [-4.014, 4.257, -4.014], [-6.021, 8.514, -4.014], [-4.014, 9.934, -4.014], [-2.007, 2.838, -4.014], [0.0, 4.257, -4.014], [-4.014, 5.676, -2.007], [-2.007, 7.095, -2.007], [0.0, 0.0, -2.007], [-6.021, 7.095, -2.007], [0.0, 5.676, -2.007], [-2.007, 1.419, -2.007], [-2.007, 8.514, 0.0], [-4.014, 4.257, 0.0], [-6.021, 8.514, 0.0], [-4.014, 9.934, 0.0], [-2.007, 2.838, 0.0], [0.0, 4.257, 0.0], [-4.014, 5.676, 2.007], [-2.007, 7.095, 2.007], [-8.028, 5.676, 2.007], [-6.021, 7.095, 2.007], [0.0, 5.676, 2.007], [-2.007, 1.419, 2.007], [-2.007, 8.514, 4.014], [-4.014, 4.257, 4.014], [2.007, 2.838, 4.014], [-4.014, 9.934, 4.014], [-2.007, 2.838, 4.014], [0.0, 4.257, 4.014], [-4.014, 5.676, 6.021], [-2.007, 7.095, 6.021], [-8.028, 5.676, 6.021], [-6.021, 7.095, 6.021], [0.0, 5.676, 6.021], [-2.007, 1.419, 6.021], [-4.143, 4.39, 8.062], [0.068, 4.212, 8.044], [-4.013, 9.967, 8.127], [-2.058, 2.982, 7.952], [-1.957, 8.446, 8.091], [-6.038, 8.322, 8.161], [-7.746, 6.522, 9.348], [-5.324, 6.056, 9.753], [-3.832, 8.06, 9.818], [1.583, 7.079, 9.842], [-2.373, 5.851, 10.321], [0.534, 4.938, 10.387], [-0.847, 7.704, 10.315], [-4.793, 10.359, 10.749], [0.042, 2.646, 11.077], [-2.356, 3.392, 11.393], [-7.074, 6.226, 12.055], [-4.899, 4.031, 11.702], [-4.139, 6.397, 12.049], [-5.954, 8.909, 12.368], [1.986, 6.383, 12.299], [-3.118, 9.093, 12.363], [-1.333, 5.688, 12.576], [-0.236, 8.225, 13.495], [-4.425, 10.873, 13.9], [0.774, 4.727, 13.846], [-1.828, 3.399, 13.894], [-5.609, 6.43, 14.086], [-2.598, 7.346, 14.099], [-3.529, 5.055, 14.825], [0.395, 2.204, 14.659], [-4.811, 8.63, 14.916], [-2.224, 9.763, 14.943], [1.823, 6.799, 14.989], [-0.856, 5.915, 15.234], [1.193, 4.405, 16.319], [-2.864, 7.342, 16.509], [-1.525, 3.536, 16.354], [-4.208, 11.114, 16.344], [-5.559, 6.378, 16.462], [-0.185, 8.328, 16.376], [0.454, 2.122, 17.66], [-3.513, 4.95, 17.745], [1.798, 6.846, 17.716], [-4.865, 8.759, 17.731], [-2.188, 9.692, 17.738], [-0.843, 5.923, 17.891], [-4.193, 11.112, 19.087], [-0.192, 8.29, 19.163], [1.14, 4.467, 19.077], [-5.493, 6.395, 19.1], [-2.841, 7.322, 19.226], [-1.537, 3.551, 19.123], [-4.812, 8.806, 20.441], [-0.882, 5.908, 20.641], [0.482, 2.078, 20.344], [-2.195, 9.74, 20.447], [-3.522, 4.968, 20.54], [1.812, 6.795, 20.41]]}, "structure_relaxed_in_r2scan": {"lattice_angstrom": [[4.014, 5.676, 0.0], [-8.028, 5.676, 0.0], [0.478, 2.806, 36.776]], "species": ["Pd", "Pd", "Pd", "Pd", "Pd", "Pd", "Al", "As", "As", "Al", "Al", "Pd", "Al", "Pd", "Pd", "Pd", "Al", "Pd", "Pd", "Al", "Pd", "As", "Pd", "Pd", "Al", "As", "As", "Pd", "Pd", "Al", "Al", "Al", "As", "As", "As", "Al", "As", "Al", "As", "Al", "As", "Al", "As", "Al", "As", "Al", "As", "Al", "As", "Al", "As", "Al", "As", "Al", "As", "Al", "As", "Al", "As", "Al", "As", "Al", "As", "Al", "As", "Al", "As", "Al", "As", "Al", "As", "Al", "As", "Al", "As", "Al", "As", "As", "As", "As", "Al", "Al", "Al", "Pd", "Al", "Pd", "As", "As", "Pd", "Pd", "Al", "As", "Pd", "Pd", "As", "Pd", "Pd", "Pd", "Pd", "Pd", "Pd", "Al", "Al", "Al", "As", "Al", "Pd", "Pd", "Pd", "Pd", "Pd", "Pd", "Pd", "Pd", "Pd", "Pd", "Pd", "Pd", "Pd", "Pd", "Pd", "Pd", "Pd", "Pd", "Pd", "Pd", "Pd", "Pd", "Pd", "Pd", "Pd", "Pd", "Pd", "Pd", "Pd", "Pd"], "cartesian_positions_angstrom": [[0.711, 1.608, -14.913], [-1.926, 9.32, -14.896], [-3.32, 4.6, -14.68], [2.02, 6.279, -14.847], [-0.763, 5.615, -14.755], [-4.649, 8.336, -14.68], [-2.612, 7.11, -13.96], [0.887, 4.025, -14.029], [-3.889, 10.74, -14.012], [-5.355, 6.011, -13.868], [0.337, 7.871, -13.807], [-1.246, 2.811, -13.247], [-2.5, 4.7, -12.245], [-4.89, 3.99, -12.324], [1.481, 2.346, -12.319], [-1.119, 6.8, -12.015], [-4.713, 9.582, -11.893], [1.452, 5.595, -12.142], [-4.036, 6.863, -11.874], [-0.632, 1.523, -11.177], [-2.896, 2.474, -10.83], [-2.428, 8.517, -10.726], [-0.576, 4.149, -10.775], [-3.304, 10.842, -10.314], [-4.681, 5.04, -10.14], [-5.967, 7.241, -10.058], [-0.145, 6.25, -9.558], [-2.648, 6.348, -9.446], [2.272, 5.983, -9.371], [-2.017, 2.605, -8.29], [-2.074, 8.485, -8.074], [-5.967, 8.554, -7.976], [-4.047, 10.004, -8.003], [-0.038, 4.126, -8.001], [-3.945, 4.166, -7.968], [-4.014, 5.676, -6.021], [-2.007, 7.095, -6.021], [-8.028, 5.676, -6.021], [-6.021, 7.095, -6.021], [0.0, 5.676, -6.021], [-2.007, 1.419, -6.021], [-2.007, 8.514, -4.014], [-4.014, 4.257, -4.014], [-6.021, 8.514, -4.014], [-4.014, 9.934, -4.014], [-2.007, 2.838, -4.014], [0.0, 4.257, -4.014], [-4.014, 5.676, -2.007], [-2.007, 7.095, -2.007], [0.0, 0.0, -2.007], [-6.021, 7.095, -2.007], [0.0, 5.676, -2.007], [-2.007, 1.419, -2.007], [-2.007, 8.514, 0.0], [-4.014, 4.257, 0.0], [-6.021, 8.514, 0.0], [-4.014, 9.934, 0.0], [-2.007, 2.838, 0.0], [0.0, 4.257, 0.0], [-4.014, 5.676, 2.007], [-2.007, 7.095, 2.007], [-8.028, 5.676, 2.007], [-6.021, 7.095, 2.007], [0.0, 5.676, 2.007], [-2.007, 1.419, 2.007], [-2.007, 8.514, 4.014], [-4.014, 4.257, 4.014], [2.007, 2.838, 4.014], [-4.014, 9.934, 4.014], [-2.007, 2.838, 4.014], [0.0, 4.257, 4.014], [-4.014, 5.676, 6.021], [-2.007, 7.095, 6.021], [-8.028, 5.676, 6.021], [-6.021, 7.095, 6.021], [0.0, 5.676, 6.021], [-2.007, 1.419, 6.021], [-4.131, 4.348, 8.042], [0.079, 4.191, 8.03], [-3.966, 9.973, 8.121], [-2.045, 2.969, 7.954], [-1.954, 8.415, 8.093], [-6.029, 8.304, 8.181], [-7.668, 6.484, 9.36], [-5.253, 5.996, 9.726], [-3.863, 8.083, 9.797], [1.649, 7.058, 9.844], [-2.375, 5.954, 10.266], [0.557, 4.917, 10.378], [-0.756, 7.73, 10.293], [-4.799, 10.375, 10.779], [0.04, 2.631, 11.078], [-2.358, 3.417, 11.378], [-7.064, 6.226, 12.083], [-4.92, 4.063, 11.691], [-4.122, 6.428, 12.073], [-5.956, 8.904, 12.393], [1.956, 6.36, 12.318], [-3.148, 9.111, 12.381], [-1.316, 5.696, 12.548], [-0.227, 8.243, 13.493], [-4.435, 10.884, 13.91], [0.785, 4.705, 13.88], [-1.815, 3.436, 13.887], [-5.595, 6.453, 14.096], [-2.601, 7.345, 14.093], [-3.527, 5.053, 14.826], [0.368, 2.212, 14.664], [-4.837, 8.663, 14.949], [-2.221, 9.759, 14.932], [1.806, 6.828, 14.983], [-0.856, 5.923, 15.192], [1.179, 4.428, 16.346], [-2.868, 7.348, 16.488], [-1.527, 3.553, 16.348], [-4.221, 11.113, 16.345], [-5.572, 6.376, 16.463], [-0.184, 8.326, 16.363], [0.447, 2.124, 17.68], [-3.519, 4.963, 17.735], [1.803, 6.858, 17.716], [-4.876, 8.747, 17.756], [-2.195, 9.683, 17.744], [-0.85, 5.932, 17.869], [-4.208, 11.118, 19.094], [-0.188, 8.294, 19.154], [1.137, 4.475, 19.091], [-5.512, 6.388, 19.113], [-2.845, 7.324, 19.224], [-1.536, 3.551, 19.123], [-4.809, 8.796, 20.466], [-0.888, 5.903, 20.636], [0.489, 2.089, 20.366], [-2.198, 9.738, 20.439], [-3.516, 4.981, 20.518], [1.799, 6.798, 20.424]]}}], "notes_on_the_results": {"notes": ["in all of its cells the two crystals have mixed, so the interface isn't abrupt: the barrier there is that of the mixed layer found, and not of the contact's own crystal and face, and the interface energy includes the heat of that reaction, as far as this thin cell and short search let it go", "the search could add or remove atoms at the chemical potentials given, as if from a reservoir, and the interface energy includes what that gained; had the two crystals been their only source, with pure elements left over, the same cells would give −1.55 J/m², or less if those elements reacted in turn"]}, "run_times": ["structure search with the learned potential PET-MAD, 8 runs (86 to 210 atoms): 458 to 1,005 s each on 16 vCPUs (AMD EPYC).", "r²SCAN relaxation in our DFT code, 4 runs (136 to 202 atoms): 146 to 622 s each on 16 vCPUs (AMD EPYC, Intel Xeon).", "r²SCAN single point in our DFT code (143 atoms): 1,499 s on 16 vCPUs (AMD EPYC).", "r²SCAN single point in our DFT code (202 atoms): 160 s on 60 vCPUs (AMD EPYC).", "r²SCAN single point in our DFT code, 2 runs (136 to 139 atoms): 274 to 364 s each on 16 vCPUs (AMD EPYC)."]}